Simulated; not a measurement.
{"formula": "PbTi3O7", "space_group": "P2_1/m", "property": "band gap's change with temperature", "method": {"name": "the non-adiabatic theory of Allen, Heine and Cardona, with r²SCAN's electrons and harmonic phonons from displaced atoms in a supercell", "program": "VASP 6.6.1, with our DFT code for the Born charges and the electronic permittivity; UPET 0.3.1 for the learned potentials; phonopy 4.13.0 to test the phonons; and our own scripts for the force constants, the longest polar waves and Fröhlich's estimate", "known_error": "In our tests on tetrahedral group IV, III–V and II–VI semiconductors, 12 slopes near 300 K were typically 12% off measurement, mostly too gentle, and 15 zero-point shifts 40% off (most against the values in Miglio et al., arXiv:2011.12765), mostly too large in size, but other crystals may err far more: in LiH the method missed nearly all of the gap's measured fall from 0 to 300 K."}, "notes": ["Each shift, and each change of the cell, is from the static crystal, whose atoms are at rest. A band edge's shift is positive upward in energy. The edges' wave vectors are the ground state's, and a real or warm crystal may order its valleys otherwise. Excitons, spin–orbit coupling and the phonons' anharmonicity are left out.", "The phonons were calculated in one supercell, of 88 atoms and with one wave vector for its electrons, and interpolated to a mesh of 12×22×8, with a correction for longer polar waves.", "A broadening of the levels by 20 meV leaves the polar phonons' part of the slope unsure by about 20%, and usually too steep.", "With Pb, spin–orbit coupling can change an edge and its shift.", "The real gap of some compounds of divalent Pb widens with warming. If this is such a crystal, even the slope's sign may be wrong. After our tests, and with our DFT code, this method gave PbTe +0.03 meV/K in all and −0.08 at a fixed lattice, against a measured +0.3 to +0.5 (quoted in arXiv:1809.02643).", "Fröhlich's binding, αħω, is what the field of the polar phonons alone would give a carrier at its band edge, and is only for comparison. Its mass is the square of the mean of √m over directions and over the edge's bands, a polar phonon's energy from the edge.", "A band edge's k is in the reciprocal vectors of the cell that is given.", "The remaining notes are on the crystal's structure and ground state.", "The gap in r²SCAN is typically 20 to 30% too narrow, by our tests."], "caution": "Some of these results are doubtful; see the notes after them.", "values": {"slope_at_300_K_meV_per_K": null, "zero_point_shift_meV": null, "shift_at_300_K_meV": null, "change_from_0_to_300_K_meV": null, "band_gap_at_300_K_in_r²SCAN_eV": null, "by_vibrations_at_a_fixed_lattice": {"slope_at_300_K_meV_per_K": -0.44, "zero_point_shift_meV": -507, "shift_at_300_K_meV": -575}, "valence_edge_at_a_fixed_lattice": {"at": "a point near k = (0.5, 0.45, −0.5)", "slope_at_300_K_meV_per_K": 0.32, "zero_point_shift_meV": 245, "shift_at_300_K_meV": 297}, "conduction_edge_at_a_fixed_lattice": {"at": "the zone-boundary point k = (0, 0, 0.5)", "slope_at_300_K_meV_per_K": -0.12, "zero_point_shift_meV": -262, "shift_at_300_K_meV": -278}, "frohlich_coupling": {"hole": 3.8, "electron": null}, "frohlich_binding_meV": {"hole": 295, "electron": null}, "frohlich_mass_m_e": {"hole": 3.7, "electron": null}, "mean_electronic_permittivity": 5.9, "mean_static_permittivity": 43.3, "mean_polar_phonon_meV": 77, "mean_phonon_meV": 45, "rms_displacement_along_one_axis_pm": {"O": {"0 K": 5.7, "300 K": 8.1}, "Ti": {"0 K": 3.9, "300 K": 6.7}, "Pb": {"0 K": 3.5, "300 K": 9.4}}}, "structure": {"cell": {"a": 6.608, "b": 3.805, "c": 10.756, "beta": 98.2}, "sites": [["Pb", "2e", 0.0043, 0.25, 0.1503], ["Ti", "2e", 0.2537, 0.25, 0.6553], ["Ti", "2e", 0.5516, 0.25, 0.8986], ["Ti", "2e", 0.6942, 0.25, 0.5653], ["O", "2e", 0.2505, 0.25, 0.8237], ["O", "2e", 0.3556, 0.25, 0.4788], ["O", "2e", 0.4739, 0.25, 0.0732], ["O", "2e", 0.566, 0.25, 0.7143], ["O", "2e", 0.7444, 0.25, 0.383], ["O", "2e", 0.8324, 0.25, 0.9443], ["O", "2e", 0.9552, 0.25, 0.6291]], "relaxed_in": "r²SCAN", "starting_structure": "a calculated one from the Materials Project"}, "ground_state": {"method": "r²SCAN", "program": "our DFT code", "energy_above_hull_meV_per_atom": 0, "band_gap_eV": 2.36, "band_gap_with_spin_orbit_eV": 2.37, "magnetic_order": "none"}, "notes_on_the_results": {"notes": ["The crystal distorts, or has imaginary modes at rest or under a slight strain, in the learned potential PET-OMAD, which relaxes the structure in place of DFT.", "The thermal expansion is left out, since in the learned potential PET-MAD, which relaxes the structure in place of DFT, the crystal's phonons, averaged over its pulls and pushes, have an imaginary mode of 40i cm⁻¹.", "It may be unstable, or turn so under a slight strain, but a potential can also invent such a mode.", "Without the expansion there are no totals, and the values at a fixed lattice aren't those of a real crystal.", "Halving that mesh moves the shifts at 0 and 300 K by 2 and 2 meV, and the slope by 0.01 meV/K.", "The conduction band is flat, or curves towards the gap, in some direction, so its Fröhlich coupling isn't given, and nothing here shows whether an electron would trap itself, which this theory leaves out.", "In VASP's runs for the vibrations, the gap between the wave vectors of the ground state's edges is 2.34 eV before any shift."]}, "run_times": {"this_property": ["Our DFT code, r²SCAN single point (22 atoms, 60 k-points): 15 s on 4 vCPUs (AMD EPYC).", "Our DFT code, r²SCAN DFPT permittivity and Born charges with their ground state (22 atoms, 60 k-points, further k-points of its own for the field's response): 40 s on 4 vCPUs (AMD EPYC 9R45).", "The learned potential PET-OMAD, relaxation, and quasi-harmonic phonons in supercells (22-atom unit cell): 3.0 min on 16 vCPUs (AMD EPYC).", "The learned potential PET-MAD, relaxation, and quasi-harmonic phonons in supercells (22-atom unit cell): 3.9 min on 16 vCPUs (AMD EPYC).", "Our DFT code, r²SCAN single point with band energies (22 atoms, 36 k-points, bands at 1 k-point): 12 s on 4 vCPUs (AMD EPYC)."]}}